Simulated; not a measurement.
{"formula": "VTe4", "space_group": "P4/mcc", "property": "electric field gradients and quadrupole couplings", "method": {"name": "r²SCAN+rVV10", "program": "dft", "known_error": "In our tests on 74 crystals, none a known magnet or with a U, 83 quadrupole couplings lay typically 10% from the measured ones, but small ones can be far off, and in four salts with nearly degenerate d orbitals Fe's Mössbauer splittings were mostly 1.6 to 3 times too large."}, "notes": ["The gradients are for atoms at rest. Vzz is the tensor's principal value of largest size. A coupling is the size of eQVzz/h, for the isotope's tabulated quadrupole moment Q (Stone, IAEA, INDC(NDS)-0833, 2021).", "Spin–orbit coupling is left out, which can move the gradients at and beside Te. In our tests it moved some heavy elements' by next to nothing, and Bi's in Bi₂Se₃ by over half.", "The gradients are those of the magnetic state, whose order, uneven filling of the orbitals or slight distortion can give a site a gradient or an asymmetry that the structure's symmetry forbids. Where it makes a site's atoms differ, the largest is given. An NQR line leaves out the hyperfine field of that order, which would split it.", "The remaining notes are on the crystal's structure and ground state.", "r²SCAN+rVV10 can choose the wrong magnetic order, or give one to a crystal that really has none."], "caution": "The crystal's structure or ground state is in some doubt; see the notes after the results.", "values": {"sites": {"V": {"Vzz_1e21_V_per_m2": -3.16, "asymmetry": 0.0, "Vzz_axis": "along c", "isotope": "51V", "quadrupole_coupling_size_MHz": 3.97, "highest_NQR_line_MHz": 0.85}, "Te": {"Vzz_1e21_V_per_m2": 42.9, "asymmetry": 0.47}}}, "structure": {"cell": {"a": 6.391, "c": 7.184}, "sites": [["V", "2a", 0, 0, 0.25], ["Te", "8m", 0.1408, 0.3173, 0]], "relaxed_in": "r²SCAN+rVV10", "starting_structure": "a calculated one, made by putting other elements into a structure from the Materials Project or the Crystallography Open Database and relaxing it with the learned potential PET-OMat"}, "ground_state": {"method": "r²SCAN+rVV10", "program": "dft", "energy_above_hull_meV_per_atom": 86, "magnetic_order": "antiferromagnetic"}, "notes_on_the_results": {"notes": ["By Löwdin's projections, V's d orbitals hold 3.89 electrons, and dxy + dx²−y² − (dxz + dyz)/2 − dz² is −0.15, with z along the axis of Vzz. These counts move charge from anions to cations, so they compare only between sites with like neighbours, and to about 0.03 electron. A positive imbalance makes Vzz more positive, but uneven p orbitals, which aren't counted, often outweigh it.", "The remaining notes are on the crystal's structure and ground state.", "Learned potentials relaxed some other structures of this formula and put them higher, and DFT didn't calculate them, so one may still be lower.", "Calculated moments can open a gap as narrow as this crystal's in one that is really a metal, as r²SCAN's do in TaSe₂, though a real gap may also be wider."]}, "run_times": {"this_property": ["r²SCAN+rVV10 single point with electric field gradients (20 atoms, 160 k-points, spin-polarised): 55 s on 16 vCPUs (AMD EPYC).", "r²SCAN+rVV10 single point (20 atoms, 160 k-points, spin-polarised): 74 s on 16 vCPUs (AMD EPYC).", "Together these used 34 vCPU-minutes."]}}